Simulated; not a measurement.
{"material": "amorphous SiO₂/largely crystalline HfO₂ with an oxide layer of C, at 10.9×10¹⁴ cations/cm²", "family": "thinner and thicker dipole layers between amorphous silica and largely crystalline hafnia", "design": {"dopant": "C", "codopant": null, "share": 50, "cations": 12}, "added_cations_1e14_per_cm2": {"C": 10.88}, "method": "Learned potentials made this structure. NEP89 quenched the two films, and PET-MAD relaxed them, and then, with every mass set to 25 u, melted the middle of the stack at 5000 K, held it at 3200 K for 4.5 ps, cooled it to 1400 K in 9 ps and then to 100 K, and relaxed it. r²SCAN at 500 eV (PAW, Γ point, dipole correction) then relaxed it for up to 12 steps, towards 0.12 eV/Å. Atoms tagged 0 stayed where the potentials put them, and those tagged 2 moved as one body. The undoped stacks' and crystalline oxides' values were calculated beforehand in the DFT code, with the same PAW files. A threshold shift is the vacuum step of a blank, which is the same stack with a layer of HfO₂, less this stack's. In trials with C alone, at eight cations a cell, no chain of bonds joined the silica to the hafnia in 12 of 16 cells. The shift of such a cell is that of two separate faces with the oxide between them, and not of a bonded gate stack. About half of the carbon was free CO₂. The blank's layer has as many cations as this one. What HSE06 adds to the blank is taken from a blank with eight. No cell was tested for whether bonds still join the silica to the hafnia.", "check_against_measurements": "At this dose the method failed its check. With La, Al and Y, mean shifts from the blank were 0.37 V off, where predicting no shift gives 0.29, though the three came out in the measured order. From the stack with no layer, which wasn't the check's zero, they were 0.20 V off. The measured values were interpolated or scaled from other doses, and the other elements and quantities are unchecked at this one. No measured shift was compared for C.", "limits": "There is no silicon channel, gate metal or fixed charge, and the layer was put at the interface by hand. The potentials have no explicit long-range electrostatics. PET-MAD's energies favour large dipoles more than r²SCAN's do, so it probably exaggerates differences between layers. The slab's free faces can set its gap. The melt's height is fixed by an assumed volume for each oxide, which the added thickness mostly repeats.", "note": "This is one small glass. Its step scatters from glass to glass by 0.6 to 1.2 V, depending on the layer, so only the mean of many is a prediction. A state's shares are as the DFT code divides it among the atoms, and another division would give other shares.", "zero_of_the_shifts": "The blank only adds HfO₂ to HfO₂, which should shift nothing, yet its vacuum step lies 0.41 ± 0.05 V from that of the stack with no layer, for an unknown cause. So the zero of these shifts is unsure by about that much, and those from the blank were mostly more negative than the measured ones.", "r2SCAN": {"vacuum_step_hafnia_less_silica_eV": -1.112, "slab_gap_eV": 3.418, "highest_filled_state_shares": {"O": 0.71, "Si": 0.0, "Hf": 0.07, "C": 0.22}, "lowest_empty_state_shares": {"O": 0.4, "Si": 0.0, "Hf": 0.6, "C": 0.0}, "threshold_shift_V": 0.412, "largest_force_left_eV_per_angstrom": 1.836, "dopants": {"C": {"effective_coordination_number": 2.0, "oxygen_bond_angstrom": 1.17, "share_of_its_oxygens_on_Si": 0.0, "share_of_its_oxygens_on_Hf": 0.17}}, "Si_O_Si_bridges": 47, "oxygens_on_one_Si": 2, "O_O_bonds": 1}, "structure_from_the_learned_potentials": {"cell_angstrom": [10.5, 10.5, 33.0], "elements": "O O O O O O Si Si O Si Si O Si Si O O O Si O O O O O Si O Si O O O O O O Si O O Si Si Si O Si O O O O Si O O O Si O O Si Si Si O Si O O O Si O Si O O O Si O O O Si O O O Hf O Hf O O Hf O O O O O Hf Hf O O O O O O Hf O Hf O O O O Hf O O O O O O Hf Hf Hf Hf O O Hf O O O Hf Hf O O O Hf O O O Hf Hf Hf O Hf O O O Hf Hf O O Hf O O O O O Hf O O C O C O O C O O O C O C O C O O O O O C O C O C O O O C C O O O C O", "tags": "010010110101110000001111100001100101110110010101000011100010001111111111211221122212122212112112111122211112121122222122212122222121121112112111111111111111111111111111111111111111", "positions_angstrom": [[6.141, 8.973, 7.751], [10.217, 3.792, 12.153], [9.391, 1.949, 9.511], [10.166, 5.298, 6.705], [0.997, 7.686, 10.265], [6.963, 2.756, 8.864], [8.332, 3.192, 9.596], [0.749, 9.994, 13.231], [1.742, 6.793, 5.933], [4.548, 8.766, 10.928], [8.683, 5.002, 7.311], [8.884, 0.4, 11.568], [8.665, 3.585, 12.513], [3.478, 9.973, 13.585], [5.403, 3.307, 6.906], [3.148, 7.397, 8.11], [1.824, 9.548, 8.434], [3.17, 6.574, 6.705], [3.683, 3.306, 8.884], [4.172, 9.455, 9.5], [6.005, 9.192, 11.542], [8.448, 2.256, 13.425], [9.344, 6.678, 11.418], [3.366, 3.554, 10.428], [4.514, 7.16, 10.693], [0.199, 6.823, 6.456], [8.494, 9.266, 7.027], [4.538, 7.1, 5.977], [6.724, 8.22, 5.456], [3.319, 2.104, 11.143], [2.04, 3.327, 13.058], [7.877, 6.436, 7.09], [0.592, 8.653, 9.021], [1.895, 4.228, 10.63], [10.077, 9.801, 9.505], [9.035, 0.42, 9.968], [0.354, 7.233, 11.679], [6.621, 8.92, 13.028], [7.638, 0.006, 9.266], [7.922, 6.314, 12.102], [0.67, 1.904, 17.9], [3.407, 5.007, 6.957], [8.854, 4.558, 8.885], [1.18, 5.998, 12.386], [5.357, 8.448, 6.394], [8.08, 4.997, 13.083], [4.016, 9.436, 6.736], [3.537, 1.1, 13.524], [8.147, 7.855, 6.245], [7.968, 3.675, 6.626], [6.979, 1.038, 6.918], [7.304, 10.127, 7.739], [2.51, 1.837, 12.515], [5.31, 5.781, 10.376], [7.363, 10.255, 13.561], [4.506, 4.257, 7.872], [0.11, 7.644, 7.857], [5.345, 5.358, 8.786], [7.542, 7.598, 13.011], [3.329, 9.028, 8.185], [9.567, 7.525, 5.477], [6.842, 2.643, 7.254], [7.889, 3.366, 11.124], [9.933, 0.1, 13.96], [3.529, 9.236, 12.131], [8.638, 0.661, 13.14], [4.502, 4.542, 11.075], [2.006, 9.641, 14.226], [6.808, 5.998, 10.966], [1.203, 4.394, 12.09], [0.331, 8.598, 12.549], [1.3, 0.745, 12.292], [10.318, 3.587, 27.542], [3.679, 9.345, 22.194], [8.919, 5.328, 21.729], [10.316, 10.278, 26.017], [5.066, 9.16, 25.73], [5.422, 8.277, 22.427], [4.973, 6.501, 23.329], [5.066, 6.438, 25.53], [5.067, 3.908, 25.72], [6.814, 3.588, 27.54], [10.24, 2.581, 23.273], [8.566, 9.163, 25.724], [5.118, 1.745, 23.313], [6.816, 5.026, 26.01], [10.319, 6.394, 27.482], [10.314, 1.144, 27.494], [3.26, 2.639, 23.741], [1.565, 9.158, 25.725], [10.338, 5.22, 23.874], [3.304, 5.269, 23.901], [1.565, 7.686, 27.114], [3.153, 0.041, 23.703], [1.066, 1.6, 20.16], [8.567, 3.913, 25.728], [5.647, 3.31, 14.231], [3.056, 7.774, 23.208], [6.809, 5.776, 23.765], [6.866, 9.659, 22.042], [5.074, 1.187, 25.533], [8.566, 6.44, 25.528], [3.313, 8.834, 27.544], [4.803, 2.845, 21.722], [8.268, 8.216, 22.274], [1.07, 0.343, 21.763], [3.376, 4.071, 22.16], [1.566, 2.439, 27.119], [8.661, 6.442, 23.315], [5.066, 7.687, 27.117], [2.815, 4.337, 19.395], [5.207, 5.553, 13.841], [10.318, 5.024, 26.011], [3.317, 6.391, 27.486], [1.571, 6.435, 25.528], [10.314, 8.835, 27.541], [3.316, 10.272, 26.016], [10.072, 9.361, 22.269], [6.815, 6.394, 27.485], [6.816, 8.836, 27.543], [8.567, 1.192, 25.533], [1.582, 1.491, 23.456], [1.568, 3.906, 25.724], [10.485, 7.763, 23.379], [3.317, 3.585, 27.541], [3.317, 5.024, 26.011], [8.565, 7.69, 27.112], [5.068, 2.44, 27.115], [3.319, 1.143, 27.485], [8.518, 1.509, 23.528], [1.562, 1.186, 25.536], [4.541, 5.612, 21.687], [1.856, 2.714, 21.612], [6.816, 10.278, 26.018], [10.395, 4.096, 21.903], [10.297, 0.03, 23.905], [10.019, 6.454, 14.857], [8.567, 2.44, 27.119], [2.791, 9.147, 20.357], [6.93, 2.587, 23.455], [6.821, 1.145, 27.493], [3.358, 6.534, 15.881], [5.463, 8.43, 14.12], [1.536, 6.49, 23.476], [3.358, 2.968, 16.378], [1.381, 4.126, 16.021], [9.004, 9.147, 18.015], [1.09, 10.12, 19.294], [10.402, 1.96, 17.008], [2.208, 6.515, 18.886], [6.155, 9.219, 19.788], [4.266, 6.373, 16.583], [1.54, 5.294, 21.827], [5.379, 2.169, 18.8], [5.123, 6.175, 17.343], [7.538, 4.104, 18.518], [8.829, 8.583, 19.019], [2.516, 5.439, 19.147], [10.086, 2.791, 20.349], [6.096, 9.15, 18.62], [0.71, 8.466, 20.738], [9.698, 2.021, 16.115], [8.511, 6.53, 16.619], [1.06, 8.3, 16.82], [6.048, 9.116, 17.476], [4.31, 1.887, 19.095], [3.116, 9.3, 17.202], [2.088, 8.805, 16.986], [7.228, 4.74, 19.433], [2.38, 3.555, 16.165], [3.218, 1.557, 19.363], [5.129, 0.257, 21.844], [9.126, 9.75, 17.037], [9.261, 6.493, 15.729], [1.52, 9.23, 20.105], [6.904, 10.467, 23.834], [8.586, 0.298, 21.806], [4.759, 9.644, 14.563], [5.432, 4.428, 14.021], [7.859, 3.448, 17.613]]}, "structure_after_r2SCAN": {"cell_angstrom": [10.5, 10.5, 33.0], "elements": "O O O O O O Si Si O Si Si O Si Si O O O Si O O O O O Si O Si O O O O O O Si O O Si Si Si O Si O O O O Si O O O Si O O Si Si Si O Si O O O Si O Si O O O Si O O O Si O O O Hf O Hf O O Hf O O O O O Hf Hf O O O O O O Hf O Hf O O O O Hf O O O O O O Hf Hf Hf Hf O O Hf O O O Hf Hf O O O Hf O O O Hf Hf Hf O Hf O O O Hf Hf O O Hf O O O O O Hf O O C O C O O C O O O C O C O C O O O O O C O C O C O O O C C O O O C O", "tags": "010010110101110000001111100001100101110110010101000011100010001111111111211221122212122212112112111122211112121122222122212122222121121112112111111111111111111111111111111111111111", "positions_angstrom": [[6.141, 8.973, 7.751], [10.187, 3.811, 12.128], [9.391, 1.949, 9.511], [10.166, 5.298, 6.705], [0.982, 7.682, 10.261], [6.963, 2.756, 8.864], [8.332, 3.192, 9.6], [0.69, 10.02, 13.229], [1.742, 6.793, 5.933], [4.519, 8.765, 10.935], [8.683, 5.002, 7.311], [8.858, 0.403, 11.571], [8.639, 3.602, 12.516], [3.41, 9.979, 13.58], [5.403, 3.307, 6.906], [3.148, 7.397, 8.11], [1.824, 9.548, 8.434], [3.17, 6.574, 6.705], [3.683, 3.306, 8.884], [4.172, 9.455, 9.5], [5.966, 9.196, 11.551], [8.421, 2.273, 13.418], [9.302, 6.714, 11.408], [3.333, 3.559, 10.426], [4.484, 7.159, 10.691], [0.199, 6.823, 6.456], [8.494, 9.266, 7.027], [4.538, 7.1, 5.977], [6.724, 8.22, 5.456], [3.253, 2.12, 11.15], [2.003, 3.367, 13.06], [7.877, 6.436, 7.09], [0.592, 8.653, 9.021], [1.874, 4.262, 10.625], [10.077, 9.801, 9.505], [9.033, 0.42, 9.976], [0.315, 7.262, 11.676], [6.578, 8.937, 13.041], [7.638, 0.006, 9.266], [7.891, 6.331, 12.107], [0.511, 3.326, 18.683], [3.407, 5.007, 6.957], [8.854, 4.558, 8.885], [1.127, 6.024, 12.386], [5.357, 8.448, 6.394], [8.057, 5.016, 13.08], [4.016, 9.436, 6.736], [3.479, 1.105, 13.526], [8.147, 7.855, 6.245], [7.968, 3.675, 6.626], [6.979, 1.038, 6.918], [7.304, 10.127, 7.739], [2.455, 1.866, 12.535], [5.284, 5.781, 10.38], [7.316, 10.276, 13.551], [4.506, 4.257, 7.872], [0.11, 7.644, 7.857], [5.345, 5.358, 8.786], [7.486, 7.607, 13.012], [3.329, 9.028, 8.185], [9.567, 7.525, 5.477], [6.842, 2.643, 7.254], [7.872, 3.376, 11.119], [9.882, 0.114, 13.972], [3.49, 9.241, 12.123], [8.599, 0.676, 13.147], [4.473, 4.544, 11.072], [1.941, 9.637, 14.206], [6.775, 6.002, 10.975], [1.17, 4.421, 12.085], [0.266, 8.646, 12.504], [1.238, 0.785, 12.306], [9.361, 4.46, 27.98], [2.536, 10.234, 22.637], [7.976, 6.102, 22.188], [9.359, 11.151, 26.455], [4.109, 10.032, 26.167], [4.382, 9.097, 22.805], [3.988, 7.345, 23.731], [4.108, 7.31, 25.968], [4.11, 4.781, 26.158], [5.857, 4.461, 27.977], [9.284, 3.398, 23.762], [7.609, 10.036, 26.162], [4.145, 2.512, 23.752], [5.859, 5.899, 26.448], [9.362, 7.267, 27.92], [9.357, 2.017, 27.932], [2.317, 3.479, 24.171], [0.608, 10.031, 26.163], [9.387, 6.077, 24.356], [2.346, 6.099, 24.336], [0.608, 8.558, 27.552], [2.365, 0.938, 24.28], [0.092, 2.474, 20.21], [7.61, 4.786, 26.166], [5.536, 3.241, 13.986], [2.073, 8.639, 23.718], [5.837, 6.613, 24.227], [5.877, 10.424, 22.501], [4.117, 2.06, 25.971], [7.609, 7.313, 25.965], [2.356, 9.707, 27.982], [3.92, 3.674, 22.206], [7.315, 9.026, 22.74], [0.56, 0.839, 22.358], [2.411, 4.832, 22.562], [0.609, 3.312, 27.556], [7.714, 7.248, 23.725], [4.108, 8.56, 27.554], [2.41, 5.045, 20.06], [4.964, 5.496, 14.028], [9.361, 5.897, 26.448], [2.36, 7.264, 27.924], [0.614, 7.308, 25.966], [9.357, 9.708, 27.979], [2.359, 11.145, 26.454], [9.174, 10.18, 22.684], [5.858, 7.267, 27.923], [5.859, 9.709, 27.98], [7.61, 2.065, 25.971], [0.659, 2.282, 23.818], [0.611, 4.778, 26.162], [9.559, 8.58, 23.771], [2.36, 4.458, 27.979], [2.36, 5.897, 26.449], [7.608, 8.563, 27.55], [4.111, 3.313, 27.553], [2.362, 2.016, 27.923], [7.585, 2.31, 23.92], [0.605, 2.058, 25.974], [3.57, 6.418, 22.127], [0.853, 3.479, 22.053], [5.859, 11.151, 26.456], [9.458, 4.831, 22.304], [9.338, 0.877, 24.322], [9.912, 6.996, 14.749], [7.61, 3.313, 27.557], [1.772, 9.586, 20.805], [5.981, 3.369, 23.926], [5.864, 2.018, 27.931], [3.02, 7.128, 15.658], [5.444, 8.446, 14.148], [0.585, 7.296, 23.882], [3.008, 4.119, 16.562], [0.794, 4.766, 16.181], [8.424, 9.737, 17.605], [0.366, 10.89, 19.659], [9.368, 2.489, 18.354], [2.477, 7.183, 19.132], [5.682, 10.026, 20.201], [4.04, 7.07, 16.212], [0.59, 6.096, 22.27], [4.843, 2.438, 19.54], [5.036, 7.009, 16.813], [6.3, 5.749, 19.058], [8.182, 9.392, 18.701], [2.449, 6.128, 19.603], [9.008, 3.505, 20.954], [5.579, 9.988, 19.034], [-0.437, 9.319, 21.003], [8.97, 2.681, 17.306], [8.409, 7.095, 16.512], [0.699, 8.676, 17.21], [5.462, 9.963, 17.897], [3.759, 2.29, 19.866], [2.605, 9.993, 17.384], [1.65, 9.339, 17.278], [5.802, 6.53, 19.766], [1.89, 4.427, 16.369], [2.662, 2.076, 20.174], [4.13, 1.031, 22.258], [8.652, 10.064, 16.505], [9.162, 7.04, 15.63], [0.565, 9.94, 20.473], [5.929, 11.29, 24.28], [7.644, 1.067, 22.238], [4.672, 9.637, 14.57], [5.245, 4.366, 14.01], [6.786, 4.972, 18.358]]}, "run_times": ["melt and quench of 2 cells with the learned potential PET-MAD, 64 runs (180 atoms): 2,877 to 6,051 s each on 4 vCPUs (AMD EPYC, Intel Xeon).", "r²SCAN relaxation, 117 runs (180 atoms): 285 to 1,718 s each on 16 vCPUs (AMD EPYC, Intel Xeon).", "HSE06 single point, 3 runs (180 atoms): 545 to 676 s each on 16 vCPUs (AMD EPYC).", "r²SCAN relaxation, 4 runs (180 atoms): 902 to 1,943 s each on 16 vCPUs (AMD EPYC, Intel Xeon)."]}